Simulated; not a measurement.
{"formula": "Ba2OS", "space_group": "Cmc2_1", "property": "band gap", "method": {"name": "HSE06, without phonons or spin–orbit coupling, but for the values that name the coupling", "program": "dft", "known_error": "In our tests on 150 semiconductors to which it gave 1 to 4 eV, HSE06 missed the measured gap by 0.3 eV on average, and was up to about 1 eV too narrow in ionic ones."}, "notes": ["Coordinates of k are in the reciprocal axes of the conventional cell."], "caution": "The crystal's structure or ground state is in some doubt; see the notes after the results.", "values": {"band_gap_eV": 3.28, "gap_type": "indirect", "valence_top_at": "zone-boundary point k = (0, 1, 0)", "conduction_bottom_at": "Γ", "least_direct_gap_eV": 3.32, "least_direct_gap_at": "Γ", "band_gap_with_spin_orbit_eV": 3.25}, "structure": {"cell": {"a": 4.356, "b": 16.858, "c": 6.476}, "sites": [["Ba", "4a", 0, 0.064, 0], ["Ba", "4a", 0, 0.3286, 0.0591], ["O", "4a", 0, 0.0791, 0.6163], ["S", "4a", 0, 0.3151, 0.572]], "relaxed_in": "r²SCAN+rVV10", "starting_structure": "a calculated one from the Open Quantum Materials Database"}, "ground_state": {"method": "r²SCAN+rVV10", "program": "dft", "energy_above_hull_meV_per_atom": 129, "band_gap_eV": 2.44, "magnetic_order": "none"}, "notes_on_the_results": {"notes": ["The gap with spin–orbit coupling is HSE06's, less the 0.03 eV that the coupling takes from the gap in r²SCAN on this structure.", "The remaining notes are on the crystal's structure and ground state.", "Another structure of this formula, one built by analogy with a form of Ba₂OTe, in space group P4/nmm, lies 32 meV per atom below the crystal."]}, "run_times": {"this_property": ["HSE06 single point (8 atoms, 48 k-points): 12 s on 16 vCPUs (AMD EPYC).", "r²SCAN single point, 2 runs (8 atoms): 8 s (48 k-points) and 13 s (162 k-points) on 4 vCPUs (AMD EPYC).", "r²SCAN single point with band energies, 2 runs (8 atoms, 48 k-points): 8 s (bands at 9 k-points) and 17 s (bands at 67 k-points) on 4 vCPUs (AMD EPYC).", "r²SCAN+SOC single point with band energies (8 atoms, 48 k-points, with a search for the band edges over many further k-points): 33 s on 16 vCPUs (AMD EPYC).", "Together these used 15 vCPU-minutes.", "Of these, the runs added for a study of the band edges with spin–orbit coupling (methods run: r²SCAN, r²SCAN+SOC) used 12 vCPU-minutes.", "A calculation may also rest on runs that weren't added for it."]}}